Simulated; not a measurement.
{"formula": "Bi2GeS4", "space_group": "R-3m", "property": "core-level binding energy in X-ray photoemission", "of": {"line": "Bi 4f7/2"}, "method": {"name": "HSE06 without the valence electrons' spin–orbit coupling, with a core electron taken out of one atom in a supercell of 63 atoms, and the valence electrons relaxed (ΔSCF)", "program": "dft", "known_error": "In our tests without moments, this calculation in HSE06 put 15 measured lines of elements past Ti too low by 0.4 to 2.8 eV, so only differences between one element's crystals should be set against measurements."}, "notes": ["The hole leaves the supercell charged. The DFT code adds 0.12 eV for its periodic images, with the electrons' permittivity of 9.8 to 16.5 that it gives in r²SCAN.", "Counted from the valence band's top, an energy tells as much of that top as of the atom's charge, and a spectrum that is counted from the Fermi level would lie higher.", "The energies are the calculation's own, with no measured line to set their scale. In the supercell, the DFT code's search for a lower state of the electrons was off. Satellites, vibrations and surfaces are left out.", "The remaining notes are on the crystal's structure and ground state.", "The ground state's two gaps alone don't show whether spin–orbit coupling has inverted the bands.", "Without spin–orbit coupling, the gap in r²SCAN+rVV10 of a compound of Pb, Bi or Po can be far wider than the real one, as it is in PbTe and Bi₂Te₃.", "With spin–orbit coupling a gap in r²SCAN+rVV10 is usually too narrow, unless the bands are inverted, so it needn't be nearer the real one than the gap without."], "caution": "The crystal's structure or ground state is in some doubt; see the notes after the results.", "values": {"binding_energy_from_the_valence_band_top_eV": 156.22, "counted_from": "the valence band's top"}, "structure": {"cell": {"a": 3.959, "c": 37.547}, "sites": [["Bi", "6c", 0, 0, 0.4238], ["Ge", "3a", 0, 0, 0], ["S", "6c", 0, 0, 0.1294], ["S", "6c", 0, 0, 0.2936]], "relaxed_in": "r²SCAN+rVV10", "starting_structure": "a calculated one, made by putting other elements into a structure from the Materials Project or the Crystallography Open Database and relaxing it with the learned potential PET-OMat"}, "ground_state": {"method": "r²SCAN+rVV10", "program": "dft", "energy_above_hull_meV_per_atom": 68, "magnetic_order": "none"}, "notes_on_the_results": {"notes": ["The same calculation in plain r²SCAN gives 157.64 eV. Part of that difference is the core's own, and alike in all of the element's crystals.", "The remaining notes are on the crystal's structure and ground state.", "Another structure of this formula, one built by analogy with a form of PbBi₂S₄, in space group Pnma, lies 9 meV per atom below the crystal."]}, "run_times": {"this_property": ["HSE06 single point (7 atoms, 54 k-points): 13 s on 16 vCPUs (AMD EPYC).", "r²SCAN DFPT permittivity and Born charges with their ground state (7 atoms, 196 k-points, 1,323-point k-mesh for the density and further k-points of its own for the field's response): 32 s on 16 vCPUs (AMD EPYC).", "pydefect, image-charge correction: 2 s on 4 vCPUs (Intel Xeon).", "HSE06 ΔSCF core-level binding energy from a ground state and a spin-polarised core-hole run (63 atoms, 6 k-points): 37 min on 32 vCPUs (Intel Xeon).", "r²SCAN+rVV10 single point (7 atoms, 54 k-points): 6 s on 4 vCPUs (AMD EPYC).", "r²SCAN single point (7 atoms, 54 k-points): 3 s on 4 vCPUs (AMD EPYC).", "r²SCAN ΔSCF core-level binding energy from a ground state and a spin-polarised core-hole run (63 atoms, 6 k-points): 1.9 min on 16 vCPUs (AMD EPYC).", "Together these used 21 vCPU-hours."]}}